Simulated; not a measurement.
{"material": "Pt(111) on VN(110) (rock salt structure)", "family": "metal films on conducting carbides and nitrides", "design": {"metal": "Pt(111)", "substrate": "VN(110)"}, "interface": "Pt(111) on VN(110) (rock salt structure)", "metal_structure": "fcc", "model": "A clean film on a clean face, at 0 K. It is strained to a common cell with at least six of its atoms to a layer, and never to a smaller one or a multiple of that, even where the two lattices match, so it usually meets the face at many different sites. The work of adhesion is the work to part them, or twice the metal's surface energy if that is less. The contact angle follows from it by the Young–Dupré equation.", "method": "r²SCAN+rVV10 with PAW at 450 eV, in the DFT code. The learned potential PET-MAD searched for the face's reconstruction and the film's placing, and DFT relaxed the lowest that it found, with the ceramic's lower half held and the film's outer layers rigid. There is no dipole correction. Each material's crystal and surface energy, and an insulator's band edges, were calculated once beforehand, and aren't among this design's timed runs.", "check_against_measurements": {"summary": "The work of adhesion was compared with published wetting, mostly read at second hand (Samsonov 1980, Xiao 1996, Nicholas 1998, Frage 2002, and others). Nearly all is of liquid drops, whose works were divided by 0.78, the median ratio of the liquids' measured tensions to the calculated surface energies. Only six pairs on these crystals were scored, too few for a verdict. Changes between Ag, Cu, Co and Ni on TiN were 0.89 J/m² off, against 1.68 for predicting none. The one change of substrate was 2.7 J/m² off, against a single doubtful angle for Co on ZrN, so the least change is supported only for a change of metal. On TiN and TiC, Ag, Cu, Co and Sn came out 0.5 to 1.2 J/m² too high. Pairs that reacted in the laboratory or were disputed were left out, though some are allowed here, such as Co on TiC. The angle was not scored, and the height is unchecked. Those six are all on the rock salt structure. Two that were found later, Cu on Mo₂C and Ag on Ti₂SnC, were missed by 0.1 and 0.2 J/m². The second was calculated to wet fully, so its value is just twice silver's surface energy. The other structures are unchecked, as are films of Sb, Bi and compounds.", "properties": {"work of adhesion": {"bar": "missed, with an error in a change of 1.30 J/m² where at most 0.45 was allowed, on 4 independent changes where 8 were needed", "least_change_taken_as_resolved": "1.5 J/m²"}}}, "work_of_adhesion_J_per_m2": 3.51, "work_to_part_J_per_m2": 3.51, "work_to_part_before_sides_relax_J_per_m2": 3.88, "work_to_part_by_PET_MAD_J_per_m2": 2.81, "given_back_as_sides_relax_J_per_m2": {"film": 0.05, "ceramic": 0.32}, "contact_angle_degrees": 48, "metal_surface_energy_J_per_m2": 2.1, "ceramic_surface_energy_mean_of_both_faces_J_per_m2": 2.5, "first_layer_above_highest_ceramic_atom_angstrom": 2.05, "first_layer_to_nearest_ceramic_atom": {"Pt–V": {"least_angstrom": 2.56, "mean_angstrom": 2.7, "film_atoms": 11, "film_atoms_near_the_least": 10, "near_means_within_angstrom": 0.35}, "Pt–N": {"least_angstrom": 2.05, "mean_angstrom": 2.56, "film_atoms": 11, "film_atoms_near_the_least": 5, "near_means_within_angstrom": 0.35}}, "in_the_top_angstrom_of_a_cell_of_the_bare_face": "1 N and 1 V", "area_angstrom2": 71.1, "film_principal_strains": [0.0161, -0.0472], "angle_as_laid_between_film_shortest_in_plane_bond_and_face_shortest_repeat_degrees": 8.0, "k_mesh": [4, 3, 1], "structure_relaxed_by_PET_MAD": {"cell_angstrom": [[5.788, 4.093, 0.0], [-5.788, 8.185, 0.0], [0.0, 0.0, 27.361]], "elements": ["V", "V", "V", "V", "V", "V", "N", "N", "N", "N", "N", "N", "V", "V", "V", "V", "V", "V", "N", "N", "N", "N", "N", "N", "V", "V", "V", "V", "V", "V", "N", "N", "N", "N", "N", "N", "V", "V", "V", "V", "V", "V", "N", "N", "N", "N", "N", "N", "V", "V", "V", "V", "V", "V", "N", "N", "N", "N", "N", "N", "V", "V", "V", "V", "V", "V", "N", "N", "N", "N", "N", "N", "Pt", "Pt", "Pt", "Pt", "Pt", "Pt", "Pt", "Pt", "Pt", "Pt", "Pt", "Pt", "Pt", "Pt", "Pt", "Pt", "Pt", "Pt", "Pt", "Pt", "Pt", "Pt", "Pt", "Pt", "Pt", "Pt", "Pt", "Pt", "Pt", "Pt", "Pt", "Pt", "Pt", "Pt", "Pt", "Pt", "Pt", "Pt", "Pt", "Pt", "Pt", "Pt", "Pt", "Pt"], "positions_angstrom": [[-1.443, 6.14, 5.753], [-1.443, 10.233, 5.753], [1.451, 2.047, 5.753], [1.451, 6.14, 5.753], [-4.337, 6.14, 5.753], [-1.443, 2.047, 5.753], [-1.442, 4.094, 5.5], [-1.442, 8.187, 5.5], [-4.336, 8.187, 5.5], [1.452, 4.094, 5.5], [1.452, 8.187, 5.5], [4.346, 4.094, 5.5], [-2.886, 4.089, 6.801], [-2.886, 8.182, 6.801], [-5.78, 8.182, 6.801], [0.008, 4.089, 6.801], [0.008, 8.182, 6.801], [2.902, 4.089, 6.801], [-2.891, 6.136, 6.971], [-2.891, 10.228, 6.971], [0.003, 2.043, 6.971], [0.003, 6.136, 6.971], [0.003, 10.228, 6.971], [2.897, 6.136, 6.971], [-1.447, 6.139, 8.432], [-1.447, 10.232, 8.432], [1.447, 2.046, 8.432], [1.447, 6.139, 8.432], [-4.341, 6.139, 8.432], [-1.447, 2.046, 8.432], [-1.447, 4.093, 8.432], [-1.447, 8.185, 8.432], [-4.341, 8.185, 8.432], [1.447, 4.093, 8.432], [1.447, 8.185, 8.432], [4.341, 4.093, 8.432], [-2.936, 4.25, 9.831], [-2.98, 8.303, 9.892], [0.056, 0.149, 9.861], [0.081, 4.242, 9.852], [0.042, 8.31, 9.884], [2.849, 4.251, 9.88], [-2.901, 6.223, 9.872], [2.895, 2.138, 9.85], [-0.003, 2.144, 9.863], [-0.002, 6.223, 9.867], [-0.022, 10.32, 9.858], [2.912, 6.249, 9.852], [-1.501, 6.168, 11.489], [-1.463, 10.18, 11.411], [1.479, 1.994, 11.35], [1.495, 6.115, 11.362], [1.323, 10.17, 11.416], [4.308, 6.154, 11.398], [-1.436, 4.148, 11.332], [-1.479, 8.189, 11.336], [-4.37, 8.162, 11.367], [1.457, 4.091, 11.353], [1.445, 8.177, 11.391], [4.348, 4.118, 11.309], [2.92, 8.254, 12.662], [-2.938, 8.257, 12.716], [5.759, 4.291, 12.681], [0.023, 4.21, 12.696], [-0.074, 8.201, 12.7], [2.91, 4.277, 12.658], [-2.982, 6.158, 12.684], [2.874, 2.092, 12.716], [0.026, 2.131, 12.716], [0.026, 6.19, 12.645], [-0.083, 10.255, 12.738], [2.946, 6.232, 12.771], [5.944, 6.416, 14.815], [10.164, 8.282, 14.868], [8.616, 6.064, 14.808], [4.886, 9.008, 14.947], [3.299, 6.763, 14.845], [7.499, 8.632, 14.901], [3.906, 11.674, 14.905], [2.308, 9.426, 14.897], [6.49, 11.259, 14.942], [1.261, 12.038, 14.869], [5.487, 13.903, 14.81], [7.316, 7.049, 17.231], [5.747, 4.841, 17.252], [9.956, 6.706, 17.232], [6.27, 9.666, 17.301], [4.681, 7.409, 17.234], [8.896, 9.288, 17.267], [5.232, 12.332, 17.259], [3.65, 10.082, 17.291], [7.855, 11.93, 17.247], [2.599, 12.688, 17.251], [1.018, 10.453, 17.252], [8.719, 7.701, 19.595], [7.14, 5.469, 19.595], [5.562, 3.237, 19.595], [7.666, 10.306, 19.595], [6.088, 8.073, 19.595], [4.51, 5.841, 19.595], [6.614, 12.91, 19.595], [5.036, 10.678, 19.595], [3.457, 8.446, 19.595], [3.983, 13.282, 19.595], [2.405, 11.05, 19.595], [5.913, 6.461, 21.861], [10.122, 8.322, 21.861], [8.544, 6.089, 21.861], [4.86, 9.066, 21.861], [3.282, 6.833, 21.861], [7.491, 8.694, 21.861], [3.808, 11.67, 21.861], [2.229, 9.438, 21.861], [6.439, 11.298, 21.861], [1.177, 12.042, 21.861], [5.386, 13.902, 21.861]]}, "structure_relaxed_by_DFT": {"cell_angstrom": [[5.788, 4.093, 0.0], [-5.788, 8.185, 0.0], [0.0, 0.0, 27.361]], "elements": ["V", "V", "V", "V", "V", "V", "N", "N", "N", "N", "N", "N", "V", "V", "V", "V", "V", "V", "N", "N", "N", "N", "N", "N", "V", "V", "V", "V", "V", "V", "N", "N", "N", "N", "N", "N", "V", "V", "V", "V", "V", "V", "N", "N", "N", "N", "N", "N", "V", "V", "V", "V", "V", "V", "N", "N", "N", "N", "N", "N", "V", "V", "V", "V", "V", "V", "N", "N", "N", "N", "N", "N", "Pt", "Pt", "Pt", "Pt", "Pt", "Pt", "Pt", "Pt", "Pt", "Pt", "Pt", "Pt", "Pt", "Pt", "Pt", "Pt", "Pt", "Pt", "Pt", "Pt", "Pt", "Pt", "Pt", "Pt", "Pt", "Pt", "Pt", "Pt", "Pt", "Pt", "Pt", "Pt", "Pt", "Pt", "Pt", "Pt", "Pt", "Pt", "Pt", "Pt", "Pt", "Pt", "Pt", "Pt"], "positions_angstrom": [[-1.443, 6.14, 5.753], [-1.443, 10.233, 5.753], [1.451, 2.047, 5.753], [1.451, 6.14, 5.753], [-4.337, 6.14, 5.753], [-1.443, 2.047, 5.753], [-1.442, 4.094, 5.5], [-1.442, 8.187, 5.5], [-4.336, 8.187, 5.5], [1.452, 4.094, 5.5], [1.452, 8.187, 5.5], [4.346, 4.094, 5.5], [-2.886, 4.089, 6.801], [-2.886, 8.182, 6.801], [-5.78, 8.182, 6.801], [0.008, 4.089, 6.801], [0.008, 8.182, 6.801], [2.902, 4.089, 6.801], [-2.891, 6.136, 6.971], [-2.891, 10.228, 6.971], [0.003, 2.043, 6.971], [0.003, 6.136, 6.971], [0.003, 10.228, 6.971], [2.897, 6.136, 6.971], [-1.447, 6.139, 8.432], [-1.447, 10.232, 8.432], [1.447, 2.046, 8.432], [1.447, 6.139, 8.432], [-4.341, 6.139, 8.432], [-1.447, 2.046, 8.432], [-1.447, 4.093, 8.432], [-1.447, 8.185, 8.432], [-4.341, 8.185, 8.432], [1.447, 4.093, 8.432], [1.447, 8.185, 8.432], [4.341, 4.093, 8.432], [-2.908, 4.076, 9.834], [-2.888, 8.197, 9.867], [-0.023, -0.008, 9.866], [0.003, 4.208, 9.809], [0.002, 8.128, 9.812], [2.884, 4.187, 9.83], [-2.892, 6.129, 9.868], [2.893, 2.077, 9.856], [0.008, 2.078, 9.861], [0.002, 6.162, 9.914], [-0.003, 10.209, 9.866], [2.901, 6.171, 9.899], [-1.566, 6.187, 11.454], [-1.509, 10.198, 11.445], [1.506, 2.028, 11.424], [1.549, 6.133, 11.485], [1.365, 10.252, 11.418], [4.454, 6.12, 11.411], [-1.423, 4.113, 11.342], [-1.469, 8.199, 11.322], [-4.349, 8.19, 11.304], [1.474, 4.09, 11.316], [1.424, 8.186, 11.352], [4.34, 4.076, 11.308], [2.902, 8.205, 12.603], [-2.931, 7.959, 12.646], [5.791, 4.267, 12.621], [0.062, 4.112, 12.648], [-0.057, 8.076, 12.663], [2.941, 4.343, 12.644], [-3.017, 6.057, 12.837], [2.903, 2.051, 12.752], [0.089, 2.114, 12.819], [-0.017, 6.126, 12.607], [-0.059, 10.231, 12.73], [3.027, 6.244, 12.819], [6.033, 6.513, 14.873], [10.273, 8.376, 14.877], [8.716, 6.173, 14.803], [5.035, 9.149, 14.958], [3.39, 6.847, 14.863], [7.618, 8.712, 14.941], [4.013, 11.84, 14.919], [2.457, 9.583, 14.87], [6.611, 11.429, 14.964], [1.359, 12.172, 14.868], [5.608, 14.029, 14.783], [7.464, 7.201, 17.244], [5.884, 4.993, 17.234], [10.101, 6.852, 17.206], [6.425, 9.847, 17.272], [4.833, 7.584, 17.226], [9.041, 9.454, 17.247], [5.379, 12.491, 17.25], [3.804, 10.242, 17.257], [8.017, 12.11, 17.228], [2.736, 12.833, 17.233], [1.165, 10.597, 17.215], [8.88, 7.877, 19.553], [7.302, 5.645, 19.553], [5.723, 3.413, 19.553], [7.828, 10.482, 19.553], [6.249, 8.25, 19.553], [4.671, 6.017, 19.553], [6.775, 13.086, 19.553], [5.197, 10.854, 19.553], [3.618, 8.622, 19.553], [4.144, 13.458, 19.553], [2.566, 11.226, 19.553], [6.074, 6.637, 21.82], [10.283, 8.498, 21.82], [8.705, 6.265, 21.82], [5.021, 9.242, 21.82], [3.443, 7.009, 21.82], [7.652, 8.87, 21.82], [3.969, 11.846, 21.82], [2.39, 9.614, 21.82], [6.6, 11.474, 21.82], [1.338, 12.218, 21.82], [5.548, 14.078, 21.82]]}, "run_times": ["search of a film's placings with PET-MAD (116 atoms): 122 s on 16 vCPUs (AMD EPYC).", "r²SCAN+rVV10 relaxation of a slab, 5 runs (44 to 116 atoms): 63 to 2,019 s each on 16 vCPUs (AMD EPYC)."]}